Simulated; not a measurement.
{"formula": "Y6Ir5Au", "space_group": "Cmmm", "property": "Bader charges", "method": {"name": "r²SCAN, with Bader's analysis of the density", "program": "our DFT code", "known_error": "In our tests on over 100 crystals, our DFT code's and VASP's mean charges of an element differed by 0.01 e in the median, and by about 0.3 e at most, in perchlorates, where our DFT code's match a calculation with all the electrons."}, "notes": ["A Bader charge is not an oxidation state: in a salt it's usually smaller, and in an alloy it also counts how the atoms share the space.", "Our own script averages the atoms' charges, and gives any maximum of the density on a bond between two like atoms of a non-metal or metalloid to those atoms.", "Electrons between the atoms, as in an electride, count as an atom's unless the density has a maximum there.", "The values leave out spin–orbit coupling.", "The remaining notes are on the crystal's structure and ground state.", "The magnetic orders were compared without spin–orbit coupling, which is strong on Ir, and can change which is lowest."], "caution": "The crystal's structure or ground state is in some doubt; see the notes after the results.", "values": {"mean_charges_e": {"Y": 1.7, "Ir": -1.77, "Au": -1.36}, "mean_basin_volumes_Å3": {"Y": 13.9, "Ir": 27.1, "Au": 25.9}}, "structure": {"cell": {"a": 4.878, "b": 14.633, "c": 6.872}, "sites": [["Y", "4k", 0, 0, 0.244], ["Y", "8n", 0, 0.3306, 0.2479], ["Ir", "2b", 0.5, 0, 0], ["Ir", "4i", 0, 0.1663, 0], ["Ir", "4j", 0, 0.1662, 0.5], ["Au", "2c", 0.5, 0, 0.5]], "relaxed_in": "r²SCAN", "starting_structure": "a calculated one from the Alexandria database"}, "ground_state": {"method": "r²SCAN", "program": "our DFT code", "energy_above_hull_meV_per_atom": 13, "magnetic_order": "ferromagnetic", "kind_of_order_is_decided_in_this_method": false}, "notes_on_the_results": {"notes": ["The remaining notes are on the crystal's structure and ground state.", "The magnetic order is undecided, since the lowest states are too close to rank with confidence. DFT often gives a metal weak moments that the real one lacks, so this one's may not be real."]}, "run_times": {"this_property": ["Our DFT code, r²SCAN single point with Bader charges (12 atoms, 420 k-points, spin-polarised): 30 s on 16 vCPUs (AMD EPYC)."]}}